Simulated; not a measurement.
{"formula": "Tl3Bi2CrSe6", "space_group": "C2/m", "property": "magnetocrystalline anisotropy and orbital moments", "method": {"name": "r²SCAN with spin–orbit coupling, in the projected form, by second variation", "program": "dft", "known_error": "On insulators with first-row d³ or high-spin d⁵ ions in our tests, it missed the measured anisotropy by up to 0.35 meV per magnetic atom. On eight of those in the DFT code, second variation missed by up to 0.13 meV, which was half of that crystal's measured value, and gave the wrong sign for one with a tiny anisotropy. r²SCAN has no unique form for spins that can tilt. On 60 random magnets with small cells, in the DFT code but with older PAW data and coarser k-meshes, the spin–orbit part in its multicollinear form, which we trust less, differed from the projected form's by a median of 21%, and had the other sign for 6. In the projected form, second variation came within 10% of self-consistent runs for 56 of the 58 of those that had both."}, "notes": ["These values belong to the calculated collinear order, which may well not be the real one, and another order would have others.", "With so heavy an element, second variation can be a third off a self-consistent result.", "The anisotropy is for 0 K, and includes the dipolar energy. We haven't tested the orbital moments against measurements.", "An element's sites are numbered as they come in the structure.", "The remaining notes are on the crystal's structure and ground state.", "Without spin–orbit coupling, the gap in r²SCAN+rVV10 of a compound of Pb, Bi or Po can be far wider than the real one, as it is in PbTe and Bi₂Te₃.", "With spin–orbit coupling a gap in r²SCAN+rVV10 is usually too narrow, so it needn't be nearer the real one than the gap without.", "r²SCAN+rVV10 can choose the wrong magnetic order, or give one to a crystal that really has none."], "caution": "Some of these results are doubtful; see the notes after them.", "values": {"anisotropy_constant_MJ_per_m3": 0.019, "anisotropy_energy_meV_per_magnetic_atom": 0.038, "easy_axis": "b", "hard_axis": "[0.56 0 1]", "direction_is_clear_of_the_known_error": false, "spin_magnetisation_T": 0.11, "orbital_moments_μB": {"spins along b": {"Bi": -0.005, "Cr": -0.021, "Se1": 0.002, "Se2": 0.002}, "spins along [1 0 −0.23]": {"Bi": -0.006, "Cr": -0.02, "Se1": 0.002, "Se2": 0.001}}}, "structure": {"cell": {"a": 7.112, "b": 12.224, "c": 7.895, "beta": 107.1}, "sites": [["Tl", "2a", 0, 0, 0], ["Tl", "4g", 0, 0.3225, 0], ["Bi", "4h", 0, 0.166, 0.5], ["Cr", "2d", 0, 0.5, 0.5], ["Se", "4i", 0.2728, 0, 0.711], ["Se", "8j", 0.2141, 0.3511, 0.7]], "relaxed_in": "r²SCAN+rVV10", "starting_structure": "a calculated one from the Alexandria database"}, "ground_state": {"method": "r²SCAN+rVV10", "program": "dft", "energy_above_hull_meV_per_atom": 27, "magnetic_order": "ferromagnetic", "kind_of_order_is_decided_in_this_method": false}, "notes_on_the_results": {"notes": ["Spin–orbit coupling is added to the collinear state by second variation. In r²SCAN the spin moments within atomic spheres are Cr 2.94, Se1 −0.04, Se2 −0.04 μB. Without spin–orbit coupling, and on a rough k-mesh, the gap is about 0.6 eV.", "The easiest direction comes out as b. Spins along [1 0 −0.23] cost 0.038 meV per magnetic atom more, and along [0.56 0 1], the hardest, 0.915. The barrier between the first two is K = 0.019 MJ/m³, to within about 0.021 from the k-points and their smearing. K is too near its error, so which direction is easier isn't settled.", "In meV per magnetic atom, the energy along [1 0 −0.23] less that along b is made of +0.038 from spin–orbit coupling in second variation and +0.000 from the dipolar fields between the atoms (without a sample's shape). Half the change in each element's spin–orbit energy is Tl +0.034, Bi −0.014, Cr +0.009, Se +0.011. That splits what two elements cause together equally between them, and would add up to the first part if second order were exact.", "Orbital moments are means over a site's atoms, projected on orthogonalised (Löwdin) atomic orbitals, in second variation, and positive where parallel to the atom's spin.", "The anisotropy field 2|K|/M would be 0.44 T and the hardness 1.44, but no field, magnetic hardness or energy product is given as a value, since K's sign isn't settled.", "The dipolar part is summed over the spin density of the run without spin–orbit coupling. It leaves out each atom's field on itself, taking an atom to be all the points that lie nearest to it.", "In its projected form, r²SCAN sees the spin density only along the direction that is being tested, so a tilt of the spins away from that direction has no exchange field.", "The finest k-mesh has 384 points, with a smearing of 0.05 eV. The directions are compared by their free energies at that smearing. The PAW data and the cutoff, of 528 eV, are the defaults of the DFT code.", "The remaining notes are on the crystal's structure and ground state.", "The magnetic order is undecided, since the lowest states are too close to rank with confidence.", "The gap depends on the order: in r²SCAN+rVV10 and on the same k-points, another state, with opposed spins and no net moment, has a gap that is 0.22 eV wider."]}, "run_times": {"this_property": ["r²SCAN single point (12 atoms, 48 k-points, spin-polarised): 36 s on 4 vCPUs (Intel Xeon).", "NumPy and SciPy, dipolar sum over the spin density: 15 s on 4 vCPUs (Intel Xeon).", "r²SCAN single point with force-theorem magnetic anisotropy, continued from the converged state (12 atoms, 48 k-points, 384-point k-mesh for the non-self-consistent bands, spin-polarised): 6.2 min on 4 vCPUs (Intel Xeon).", "Together these used 28 vCPU-minutes."]}}